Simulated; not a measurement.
{"formula": "SrCaMg2F8", "space_group": "I-4", "property": "band gap under pressure", "method": {"name": "r²SCAN, from cells of slightly less and more volume with the shape and atoms relaxed, at 0 K", "program": "dft", "known_error": "In our tests of r²SCAN on nine mostly stiff crystals without moments, the gap's dE/d ln V was on average 1.0 eV from the measured one and its dE/dP 7 meV per GPa, though a soft crystal's error per GPa can be many times that."}, "notes": ["The remaining notes are on the crystal's structure and ground state.", "The gap of a halide in r²SCAN is typically 25 to 35% too narrow, by our tests."], "caution": "Some of these results are doubtful; see the notes after them.", "values": {"gap_slope_with_pressure_meV_per_GPa": 68.9, "gap_slope_with_log_volume_eV": -4.78, "least_direct_gap_slope_with_log_volume_eV": -5.09, "hydrostatic_bulk_modulus_GPa": 69.4}, "structure": {"cell": {"a": 5.33, "c": 11.206}, "sites": [["Sr", "2a", 0, 0, 0], ["Ca", "2c", 0, 0.5, 0.25], ["Mg", "2b", 0, 0, 0.5], ["Mg", "2d", 0, 0.5, 0.75], ["F", "8g", 0.165, 0.252, 0.4089], ["F", "8g", 0.1827, 0.749, 0.8346]], "relaxed_in": "r²SCAN", "starting_structure": "a calculated one from the Alexandria database"}, "ground_state": {"method": "r²SCAN", "program": "dft", "energy_above_hull_meV_per_atom": 67, "band_gap_eV": 7.76, "magnetic_order": "none"}, "notes_on_the_results": {"notes": ["With 2% less and more volume (steps of 0.02 in ln V), and the shape and atoms relaxed, the pressure changes by +1.43 and −1.34 GPa, which is a bulk modulus of 69.4 GPa. Each 1% of volume changes a by 0.29% and c by 0.43%.", "The r²SCAN gap changes by +95 meV when squeezed and by −96 meV when stretched, so dE/d ln V is −4.78 eV and dE/dP is 68.9 meV per GPa.", "The least direct gap changes by +102 meV when squeezed and by −102 meV when stretched, so its dE/d ln V is −5.09 eV and its dE/dP is 73.4 meV per GPa.", "In this method a strain lowers the structure's energy, so it is mechanically unstable, and these results are for it with its symmetry kept."]}, "run_times": {"this_property": ["r²SCAN relaxation in a fixed cell, 5 runs (12 atoms, 245 k-points): from 7 s (1 step) to 11 s (3 steps) on 16 vCPUs (AMD EPYC), summing to 47 s.", "r²SCAN single point with band energies, 3 runs (12 atoms, 75 k-points, bands at 25 k-points): 10 to 11 s each on 4 vCPUs (AMD EPYC), summing to 32 s.", "Together these used 15 vCPU-minutes."]}}